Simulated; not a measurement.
{"material": "amorphous Sr₀.₆Ta₀.₄O₁.₆ on monolayer MoS₂", "family": "amorphous insulators on monolayer channels", "design": {"channel": "MoS2", "host": "Sr", "guest": "Ta", "share": 0.4, "nitrogen": 0}, "what": "one periodic stack of amorphous Sr₀.₆Ta₀.₄O₁.₆ and monolayer MoS₂, with two interfaces", "formula": "Mo12Sr24Ta16H8O68S24", "method": "A stack is periodic, with one perfect trigonal prismatic sheet of 12 formula units between the two faces of a film of the insulator. The film was melted and quenched alone by the learned potential PET-MAD, with every mass set to 25 u, and four hydrogens on each face, which extra anions balance (two H₂O in an oxide). Restraints kept it within 21 Å, the anions apart, and each hydrogen on an anion near its face. That potential, with D3's dispersion, laid the sheet on the film and set the stack's height. Then r²SCAN+rVV10 relaxed its atoms for up to about eight steps at Γ, and r²SCAN at one other k-point lined up the sheet and the film's middle by the potentials at their atoms. The insulator's edges are medians over 6 cells of the glass alone, which PET-MAD quenched and r²SCAN relaxed. They are from PBE0 with 1/ε∞ of exact exchange, in one snapshot of PET-MAD's zero-point and 300 K vibrations. The sheet is cut from the 2H crystal, as r²SCAN+rVV10 relaxes that. Its edges are the free sheet's in HSE06, each moved as spin–orbit coupling moves r²SCAN's. The code is our DFT code, but for the crystal, the spin–orbit shifts and the glass's ε∞, which are VASP's.", "check_against_measurements": {"summary": "This method failed its check, against 20 barriers for holes by photoemission on MoS₂ and WS₂ of one or more layers. A change of insulator was 1.31 eV off (root mean square), where 0.5 was allowed and predicting no change gives 1.28. The values were 1.0 eV off, and the worst, one each of TiO₂ and ZnO, 2.5 eV. Three changes of channel on silica were 0.95 eV off, against 0.57. Six conduction edges by internal photoemission were from 0.4 eV too low to 1.4 eV too high. These figures are from before hydrogen was tethered to the anions in the melt. The channel's gap, which the barrier for electrons subtracts, is unchecked, as are the density, the permittivity and the bonds.", "properties": {}}, "caveats": ["The barriers rest on the dipoles of the film's faces, which the potential and the assumed amount of hydrogen set, and the standard errors leave that out. The potential feels no long-range field, and nothing keeps a film unpolarised. So a stack's barriers are for the film's middle, between faces whose own can differ by 2 eV. An insulator that is grown on a sheet may meet it quite differently, and its screening of the sheet's gap isn't included.", "A stack has a gap if r²SCAN gives it over 0.3 eV at its one k-point. The others are averaged in, and the mean is unsound if they are the majority.", "By our own rule, a cell is partly crystallised if its cations' strongest Bragg peak is over half a perfect crystal's. Glassy ones have 0.15 to 0.4 of it, and some lie between.", "The hybrid's gaps of these glasses can miss those of real films by about 2 eV either way. Silica's is 9.9 eV against a measured 8.9 (Afanas'ev and Stesmans, 2000).", "The quick quench leaves defects in some films, such as molecules of water, or silicon with under four anions."], "this_stack": {"electron_barrier_ev": 3.662, "hole_barrier_ev": 0.413, "r2scan_gap_at_one_k_point_ev": 0.61}, "mean_of_all_stacks": {"electron_barrier_ev": 3.399, "hole_barrier_ev": 0.674, "percent_with_a_gap": 100.0}, "partly_crystallised": false, "strongest_bragg_peak_of_the_cations": 0.384, "closest_pair_across_without_hydrogen": {"atoms": "S–O", "angstrom": 2.97}, "hydrogens_on_no_anion": 0, "oxygens_with_two_or_more_hydrogens": 1, "quench_ps": 14.1, "structure_from_learned_potential": {"lattice_angstrom": [[11.0, 0.0, 0.0], [-5.5, 9.526, 0.0], [0.0, 0.0, 25.6]], "sites_fractional": [["Mo", 0.166, 0.6579, 0.0643], ["S", 0.8312, 0.3231, 0.0043], ["S", 0.8317, 0.3264, 0.126], ["Mo", 0.3316, 0.9915, 0.0655], ["S", 0.9985, 0.658, 0.0034], ["S", 0.9996, 0.6588, 0.1232], ["Mo", 0.1651, 0.1581, 0.066], ["S", 0.831, 0.8257, 0.0034], ["S", 0.8328, 0.825, 0.1247], ["Mo", 0.3297, 0.4893, 0.0654], ["S", 0.9997, 0.1579, 0.0054], ["S", 0.9977, 0.158, 0.1267], ["Mo", 0.4961, 0.8245, 0.0655], ["S", 0.1649, 0.4898, 0.0041], ["S", 0.1648, 0.4922, 0.1259], ["Mo", 0.4975, 0.3241, 0.0652], ["S", 0.1664, 0.9938, 0.0043], ["S", 0.1642, 0.99, 0.126], ["Mo", 0.6642, 0.6581, 0.0644], ["S", 0.3305, 0.3235, 0.0048], ["S", 0.3321, 0.3249, 0.1263], ["Mo", 0.8323, 0.9917, 0.0653], ["S", 0.4942, 0.6563, 0.0051], ["S", 0.4957, 0.6573, 0.1251], ["Mo", 0.6643, 0.1586, 0.0657], ["S", 0.3312, 0.8253, 0.0049], ["S", 0.3301, 0.8242, 0.126], ["Mo", 0.8307, 0.4905, 0.0641], ["S", 0.4983, 0.1581, 0.0047], ["S", 0.4977, 0.1585, 0.1262], ["Mo", 0.9986, 0.8257, 0.0638], ["S", 0.6633, 0.4903, 0.0037], ["S", 0.6651, 0.492, 0.1254], ["Mo", 0.9981, 0.3241, 0.0654], ["S", 0.6645, 0.9916, 0.0056], ["S", 0.6643, 0.991, 0.1261], ["O", 0.4143, 0.528, 0.6204], ["O", 0.8746, 0.3489, 0.465], ["O", 0.1268, 0.9719, 0.5549], ["O", 0.0966, 0.2354, 0.7843], ["Sr", 0.4928, 0.782, 0.2829], ["Sr", 0.6641, 0.0148, 0.8838], ["O", 0.6186, 0.762, 0.892], ["Sr", 0.8464, 0.6427, 0.5508], ["O", 0.1708, 0.5161, 0.4129], ["O", 0.3585, 0.5904, 0.5347], ["Sr", 0.749, 0.7154, 0.8229], ["Ta", 0.2399, 0.4185, 0.5756], ["O", 0.9287, 0.1657, 0.8886], ["O", 0.7066, 0.307, 0.3691], ["Ta", 0.9651, 0.7835, 0.6976], ["O", 0.2416, 0.2993, 0.3867], ["Ta", 0.1668, 0.4956, 0.3419], ["O", 0.0859, 0.6509, 0.5068], ["Sr", 0.0654, 0.7046, 0.4138], ["O", 0.5139, 0.3645, 0.798], ["O", 0.297, 0.3085, 0.724], ["O", 0.3372, 0.5407, 0.31], ["O", 0.5594, 0.4337, 0.411], ["Sr", 0.7001, 0.1216, 0.5305], ["O", 0.1033, 0.4942, 0.8687], ["O", 0.7128, 0.803, 0.3258], ["Ta", 0.5237, 0.1238, 0.6497], ["O", 0.8281, 0.5631, 0.4519], ["Ta", 0.1077, 0.2987, 0.7097], ["O", 0.4334, 0.9177, 0.4825], ["Sr", 0.3435, 0.0863, 0.4972], ["O", 0.2679, 0.3836, 0.8524], ["Ta", 0.3108, 0.2928, 0.7992], ["Sr", 0.7885, 0.9553, 0.6374], ["O", 0.9526, 0.9031, 0.2612], ["Ta", 0.007, 0.0079, 0.5159], ["O", 0.7273, 0.014, 0.4472], ["O", 0.5065, 0.6024, 0.7698], ["O", 0.2504, 0.1154, 0.8195], ["O", 0.4762, 0.05, 0.7167], ["Sr", 0.0512, 0.5832, 0.7879], ["O", 0.1083, 0.4628, 0.7164], ["O", 0.0136, 0.9542, 0.6667], ["O", 0.6367, 0.8992, 0.799], ["O", 0.1154, 0.5012, 0.59], ["O", 0.2107, 0.9687, 0.4139], ["Sr", 0.7332, 0.7124, 0.4182], ["Ta", 0.0375, 0.3115, 0.8448], ["Sr", 0.3687, 0.4666, 0.4581], ["O", 0.7019, 0.1542, 0.6341], ["O", 0.5831, 0.8496, 0.568], ["O", 0.3855, 0.9127, 0.259], ["Sr", 0.9741, 0.2274, 0.4235], ["O", 0.6573, 0.4977, 0.278], ["O", 0.704, 0.6976, 0.6156], ["O", 0.8849, 0.685, 0.3418], ["O", 0.9231, 0.1702, 0.6959], ["Ta", 0.5546, 0.6676, 0.5704], ["O", 0.8106, 0.5234, 0.8298], ["O", 0.5073, 0.9247, 0.3639], ["Sr", 0.9077, 0.4119, 0.6519], ["O", 0.108, 0.3605, 0.5108], ["Sr", 0.5047, 0.1026, 0.315], ["Ta", 0.5402, 0.8898, 0.4313], ["Sr", 0.7226, 0.1126, 0.7459], ["O", 0.7916, 0.7112, 0.7298], ["O", 0.009, 0.3221, 0.3259], ["O", 0.2929, 0.2937, 0.5482], ["O", 0.1169, 0.1227, 0.461], ["Sr", 0.8858, 0.0725, 0.2887], ["O", 0.989, 0.036, 0.3643], ["O", 0.9045, 0.0701, 0.554], ["Ta", 0.8069, 0.7339, 0.2853], ["O", 0.7296, 0.1733, 0.2631], ["O", 0.9029, 0.3153, 0.802], ["O", 0.9156, 0.6462, 0.2381], ["Sr", 0.354, 0.6371, 0.8781], ["O", 0.9521, 0.6535, 0.6484], ["Sr", 0.3078, 0.7733, 0.5609], ["O", 0.3982, 0.885, 0.8807], ["Ta", 0.1732, 0.1016, 0.3807], ["O", 0.7339, 0.3592, 0.731], ["O", 0.1551, 0.2974, 0.6372], ["O", 0.3255, 0.729, 0.7831], ["O", 0.508, 0.2818, 0.6473], ["Sr", 0.8522, 0.4371, 0.2947], ["Sr", 0.4379, 0.3944, 0.3274], ["Sr", 0.2393, 0.1324, 0.6272], ["O", 0.9648, 0.9447, 0.8502], ["O", 0.6122, 0.6044, 0.5143], ["Sr", 0.1539, 0.8487, 0.2689], ["O", 0.5868, 0.2421, 0.4834], ["O", 0.287, 0.1285, 0.3206], ["O", 0.6561, 0.7198, 0.231], ["Ta", 0.4988, 0.7628, 0.7561], ["O", 0.8473, 0.4101, 0.5629], ["O", 0.1126, 0.6229, 0.321], ["O", 0.5631, 0.8391, 0.6913], ["Ta", 0.6822, 0.3545, 0.7995], ["Sr", 0.5665, 0.5087, 0.6885], ["Sr", 0.3373, 0.961, 0.7956], ["O", 0.3973, 0.0159, 0.5973], ["O", 0.8895, 0.835, 0.489], ["O", 0.6197, 0.1744, 0.8259], ["Ta", 0.0028, 0.4593, 0.5203], ["O", 0.0928, 0.8051, 0.7502], ["Ta", 0.6913, 0.3792, 0.4334], ["O", 0.5111, 0.7101, 0.4283], ["H", 0.6357, 0.4944, 0.2413], ["H", 0.6626, 0.7061, 0.1944], ["H", 0.6874, 0.1432, 0.2292], ["H", 0.9073, 0.6473, 0.2008], ["H", 0.9541, 0.0177, 0.8681], ["H", 0.3623, 0.9081, 0.911], ["H", 0.0605, 0.9955, 0.8365], ["H", 0.6381, 0.739, 0.926]]}, "structure_after_r2scan": {"lattice_angstrom": [[11.0, 0.0, 0.0], [-5.5, 9.526, 0.0], [0.0, 0.0, 25.6]], "sites_fractional": [["Mo", 0.1623, 0.6315, 0.0643], ["S", 0.8271, 0.297, 0.0039], ["S", 0.8284, 0.3003, 0.1262], ["Mo", 0.328, 0.9644, 0.0659], ["S", 0.9952, 0.6315, 0.0031], ["S", 0.9959, 0.6309, 0.1241], ["Mo", 0.1613, 0.131, 0.0663], ["S", 0.8285, 0.7995, 0.0038], ["S", 0.8295, 0.7983, 0.1256], ["Mo", 0.3258, 0.4629, 0.0651], ["S", 0.9958, 0.1309, 0.0051], ["S", 0.994, 0.1319, 0.1271], ["Mo", 0.4931, 0.7985, 0.0655], ["S", 0.1602, 0.4628, 0.0035], ["S", 0.1605, 0.4647, 0.1261], ["Mo", 0.4943, 0.2983, 0.0655], ["S", 0.1628, 0.9663, 0.0044], ["S", 0.1605, 0.9628, 0.127], ["Mo", 0.6612, 0.6321, 0.0647], ["S", 0.3267, 0.2964, 0.0045], ["S", 0.3281, 0.2986, 0.1269], ["Mo", 0.8285, 0.9653, 0.0657], ["S", 0.4917, 0.6305, 0.0044], ["S", 0.4916, 0.63, 0.1252], ["Mo", 0.6609, 0.1323, 0.066], ["S", 0.3281, 0.7988, 0.0042], ["S", 0.327, 0.7977, 0.1271], ["Mo", 0.8273, 0.4648, 0.0642], ["S", 0.4944, 0.1316, 0.0047], ["S", 0.494, 0.1315, 0.1273], ["Mo", 0.9953, 0.7984, 0.0644], ["S", 0.6598, 0.4646, 0.0037], ["S", 0.6622, 0.4662, 0.126], ["Mo", 0.9939, 0.2975, 0.0652], ["S", 0.6612, 0.9659, 0.0052], ["S", 0.6606, 0.9647, 0.127], ["O", 0.4142, 0.5298, 0.6186], ["O", 0.8732, 0.3563, 0.4638], ["O", 0.1316, 0.9808, 0.5544], ["O", 0.1039, 0.2564, 0.788], ["Sr", 0.4868, 0.7852, 0.2824], ["Sr", 0.6755, 0.0345, 0.8816], ["O", 0.6306, 0.7836, 0.8933], ["Sr", 0.8455, 0.6504, 0.5487], ["O", 0.1703, 0.5231, 0.4139], ["O", 0.3566, 0.5965, 0.5346], ["Sr", 0.7534, 0.7311, 0.8214], ["Ta", 0.2371, 0.4236, 0.5756], ["O", 0.9427, 0.1837, 0.8961], ["O", 0.7042, 0.3125, 0.3675], ["Ta", 0.9672, 0.7938, 0.6985], ["O", 0.2348, 0.3096, 0.3827], ["Ta", 0.1674, 0.4966, 0.3431], ["O", 0.081, 0.6561, 0.507], ["Sr", 0.0683, 0.7111, 0.4146], ["O", 0.5192, 0.3818, 0.7964], ["O", 0.2984, 0.3208, 0.7255], ["O", 0.3357, 0.5452, 0.308], ["O", 0.5531, 0.4332, 0.411], ["Sr", 0.6973, 0.1204, 0.5305], ["O", 0.115, 0.513, 0.8703], ["O", 0.7124, 0.8133, 0.3237], ["Ta", 0.5268, 0.1275, 0.6511], ["O", 0.8245, 0.569, 0.4496], ["Ta", 0.1072, 0.3035, 0.7109], ["O", 0.4266, 0.9177, 0.48], ["Sr", 0.3454, 0.0921, 0.4947], ["O", 0.2748, 0.3938, 0.8573], ["Ta", 0.3155, 0.3078, 0.801], ["Sr", 0.7893, 0.958, 0.6377], ["O", 0.9488, 0.9102, 0.2583], ["Ta", 0.0141, 0.0191, 0.5151], ["O", 0.7215, 0.0167, 0.4444], ["O", 0.5019, 0.6171, 0.7767], ["O", 0.2572, 0.1301, 0.8201], ["O", 0.4804, 0.0438, 0.7168], ["Sr", 0.0499, 0.5905, 0.7879], ["O", 0.0957, 0.4618, 0.7169], ["O", 0.0213, 0.964, 0.6665], ["O", 0.6355, 0.9152, 0.7964], ["O", 0.1135, 0.5076, 0.5895], ["O", 0.2099, 0.9748, 0.4111], ["Sr", 0.7334, 0.7229, 0.4183], ["Ta", 0.0459, 0.327, 0.8499], ["Sr", 0.364, 0.4718, 0.4573], ["O", 0.7073, 0.1614, 0.637], ["O", 0.5827, 0.857, 0.5672], ["O", 0.3813, 0.9189, 0.2532], ["Sr", 0.9699, 0.2312, 0.4231], ["O", 0.662, 0.5055, 0.2786], ["O", 0.7036, 0.702, 0.6135], ["O", 0.8913, 0.6999, 0.3401], ["O", 0.9267, 0.1612, 0.7008], ["Ta", 0.5531, 0.6745, 0.569], ["O", 0.8119, 0.5371, 0.8327], ["O", 0.4989, 0.9306, 0.3609], ["Sr", 0.9076, 0.4233, 0.6508], ["O", 0.1042, 0.3645, 0.5111], ["Sr", 0.5069, 0.1126, 0.3107], ["Ta", 0.5344, 0.894, 0.4281], ["Sr", 0.7325, 0.1336, 0.7471], ["O", 0.7912, 0.7263, 0.7288], ["O", 0.0043, 0.327, 0.3265], ["O", 0.2863, 0.2953, 0.5483], ["O", 0.1242, 0.134, 0.4593], ["Sr", 0.881, 0.078, 0.2896], ["O", 0.9884, 0.0395, 0.3631], ["O", 0.9043, 0.0727, 0.553], ["Ta", 0.8063, 0.7418, 0.2844], ["O", 0.7327, 0.1851, 0.2602], ["O", 0.9013, 0.3216, 0.8103], ["O", 0.9192, 0.6563, 0.2371], ["Sr", 0.3692, 0.6538, 0.8716], ["O", 0.9548, 0.663, 0.65], ["Sr", 0.3043, 0.7788, 0.5609], ["O", 0.4101, 0.8994, 0.8826], ["Ta", 0.1722, 0.1104, 0.3801], ["O", 0.745, 0.374, 0.7342], ["O", 0.1526, 0.3049, 0.6381], ["O", 0.3232, 0.7409, 0.7815], ["O", 0.5103, 0.2853, 0.6527], ["Sr", 0.8579, 0.4471, 0.2956], ["Sr", 0.4376, 0.4017, 0.3262], ["Sr", 0.2445, 0.1433, 0.6269], ["O", 0.9693, 0.9587, 0.8517], ["O", 0.6123, 0.6157, 0.5118], ["Sr", 0.151, 0.8557, 0.2767], ["O", 0.5882, 0.2453, 0.4824], ["O", 0.286, 0.1352, 0.3196], ["O", 0.6509, 0.7201, 0.2297], ["Ta", 0.4968, 0.7744, 0.7546], ["O", 0.8439, 0.4157, 0.5619], ["O", 0.1156, 0.6267, 0.322], ["O", 0.5556, 0.8185, 0.6871], ["Ta", 0.6853, 0.3686, 0.8016], ["Sr", 0.5643, 0.5221, 0.6891], ["Sr", 0.3421, 0.9734, 0.7968], ["O", 0.4044, 0.0253, 0.5969], ["O", 0.9003, 0.8473, 0.4867], ["O", 0.6156, 0.1866, 0.8273], ["Ta", 0.9999, 0.4641, 0.5197], ["O", 0.0896, 0.8146, 0.753], ["Ta", 0.6895, 0.3832, 0.4322], ["O", 0.5061, 0.7151, 0.4239], ["H", 0.6419, 0.4989, 0.2417], ["H", 0.6426, 0.6785, 0.196], ["H", 0.6951, 0.1583, 0.2254], ["H", 0.9211, 0.6721, 0.2002], ["H", 0.9638, 0.0315, 0.8719], ["H", 0.3695, 0.9231, 0.9113], ["H", 0.0634, 0.0083, 0.8363], ["H", 0.658, 0.7626, 0.9262]]}, "definitions": "The barrier for holes is the channel's valence edge less the insulator's, and that for electrons is the insulator's conduction edge less the channel's. By our own rule, the glass's valence edge passes over one filled level for every 20 anions, which in oxides usually puts it 0.2 to 0.7 eV under the highest, and with nitrogen can put it further. Its conduction edge passes over up to as many empty levels that are spread over fewer than ten atoms.", "run_times": ["r²SCAN and HSE06 on the channel in our DFT code, 2 runs (3 to 12 atoms): 8 to 30 s each on 16 vCPUs (AMD EPYC, Intel Xeon).", "melt, quench and vibrations of the glass with PET-MAD, 6 runs (104 atoms): 2,223 to 2,954 s each on 4 vCPUs (AMD EPYC).", "r²SCAN relaxation of the glass in our DFT code, 6 runs (104 atoms): 167 to 684 s each on 16 vCPUs (AMD EPYC).", "levels of the glass in our DFT code, once with HSE06 and twice with dielectric-dependent PBE0, 6 runs (104 atoms): 292 to 450 s each on 16 vCPUs (AMD EPYC).", "melt and quench of the film with PET-MAD, 16 runs (116 atoms): 788 to 2,060 s each on 4 vCPUs (AMD EPYC, Intel Xeon).", "relaxation of the sheet on the film with PET-MAD and D3, 16 runs (152 atoms): 304 to 1,054 s each on 4 vCPUs (AMD EPYC, Intel Xeon).", "r²SCAN+rVV10 relaxation of the stack in our DFT code, 16 runs (152 atoms): 74 to 151 s each on 16 vCPUs (AMD EPYC, Intel Xeon)."]}